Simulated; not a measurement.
{"formula": "Sr3Pd4Ge4", "space_group": "Immm", "property": "electron–phonon coupling and superconductivity", "method": {"name": "Harmonic phonons and their coupling to the electrons by linear response in r²SCAN, without spin–orbit coupling, and then the isotropic Eliashberg equations, with an assumed μ* of 0.13, the conventional value (arXiv:cond-mat/9604124), which we take at the phonons' root mean square energy", "program": "dft", "known_error": "In our tests on 39 superconductors it gave 0.3 to 5.5 times the measured transition temperature, and typically 1.3 times, on 20 its λ was typically 1.5 times the value inferred from experiment, and a few metals that hardly superconduct, or don't, got transitions of up to 12 K."}, "notes": ["The mesh of phonons stands for a supercell 13 Å wide. The electrons' smearing of 0.4 eV, with which the phonons were calculated, can hide a weak charge-density wave. For the sums over the Fermi surface, the phonons and their coupling were interpolated onto a much denser mesh.", "Our own script gets the gap at 0 K, which is Δ and not 2Δ, from the isotropic transition by Mitrović's fit, the coherence length from that gap, and the penetration depth from λ and the plasma energy, as means over directions for a crystal without defects."], "caution": "Some of these results are doubtful; see the notes after them.", "values": {"electron_phonon_coupling_lambda": 0.49, "lambda_by_the_element_that_moves": {"Sr": 0.1, "Pd": 0.24, "Ge": 0.15}, "three_lowest_branches_share_of_lambda_percent": 32, "most_strongly_coupled_share_of_the_zone_that_gives_half_of_lambda_percent": 40, "superconducting_temperature_K": 0.65, "superconducting_temperature_at_other_mu_star_K": {"0.10": 1.1, "0.16": 0.33}, "superconducting_temperature_anisotropic_K": 1.1, "superconducting_temperature_by_mcmillans_formula_K": 0.76, "superconducting_temperature_by_allen_and_dynes_formula_K": 0.78, "superconducting_gap_meV": 0.099, "gap_spread_percent": 140, "london_penetration_depth_nm": 62, "coherence_length_nm": 770, "sommerfeld_coefficient_with_phonon_enhancement_mJ_per_K2_per_mol_of_formula_units": 17, "states_of_both_spins_at_fermi_level_per_eV_per_atom": 0.43, "plasma_energy_eV": 3.9, "root_mean_square_fermi_speed_1e6_m_per_s": 0.54, "coupling_weighted_logarithmic_mean_phonon_energy_meV": 9.6, "coupling_weighted_root_mean_square_phonon_energy_meV": 13, "lambda_times_mean_square_phonon_energy_meV2": 79, "phonon_energy_below_which_half_of_lambda_lies_meV": 9.8, "highest_phonon_energy_meV": 29}, "structure": {"cell": {"a": 4.376, "b": 4.457, "c": 24.86}, "sites": [["Sr", "2a", 0, 0, 0], ["Sr", "4j", 0.5, 0, 0.1464], ["Pd", "4i", 0, 0, 0.2485], ["Pd", "4j", 0.5, 0, 0.4004], ["Ge", "4i", 0, 0, 0.4508], ["Ge", "4j", 0.5, 0, 0.2993]], "relaxed_in": "r²SCAN", "starting_structure": "a calculated one from the Open Quantum Materials Database"}, "ground_state": {"method": "r²SCAN", "program": "dft", "energy_above_hull_meV_per_atom": 0, "magnetic_order": "none"}, "notes_on_the_results": {"notes": ["The anisotropic transition temperature is from equations that let the gap vary over the Fermi surface, and follow the density of states away from the Fermi level. At a quarter of that temperature, the middle 90% of the states at the Fermi level have gaps of 0.05 to 0.23 meV, a spread of 139% of their mean.", "With an eighth of the points on the mesh for the Fermi surface, λ comes out 1% lower, and the transition within 0.1 K. The full mesh's density of states is within 3% of the converged one. The phonons' own mesh wasn't refined. The phonons were calculated directly at none of the wavevectors that would double the primitive cell, so an instability there could be missed."]}, "run_times": {"this_property": ["r²SCAN single point (11 atoms, 48 k-points): 6 s on 4 vCPUs (Intel Xeon).", "r²SCAN single point (11 atoms, 400 k-points): 19 s on 16 vCPUs (Intel Xeon).", "r²SCAN relaxation (11 atoms, 144 k-points, 2 steps): 4 s on 16 vCPUs (AMD EPYC).", "r²SCAN DFPT electron–phonon coupling with its ground state, Boltzmann resistivity and Eliashberg equations (11 atoms, 243 k-points, 9-point q-mesh, 4,608-point fine k- and q-mesh): 58 min on 60 vCPUs (Intel Xeon).", "Together these used 58 vCPU-hours."]}}